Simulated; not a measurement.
{"formula": "CaNbO2N", "space_group": "Pmc2_1", "property": "elastic stiffness", "method": {"name": "r²SCAN, from the stresses under strains of about 1% with the atoms relaxed, at 0 K", "program": "dft", "known_error": "In our tests of r²SCAN on semiconductors and insulators without moments, the bulk modulus was typically 6% from the measured one (167 crystals), and the shear modulus 4%, mostly too high (57)."}, "notes": ["The constants are the independent ones, in Voigt's notation, with x along a and y in the plane of a and b.", "The first three moduli are a polycrystal's, as Hill's means of Reuss's and Voigt's bounds, and they give the sound speeds and the Debye temperature. The hydrostatic bulk modulus is a single crystal's, in the limit of zero pressure. The minimum conductivity is Cahill's estimate of what vibrations alone would carry in the same solid fully disordered, at high temperature, and isn't the crystal's.", "An elastically stable crystal can still have unstable vibrations.", "The remaining notes are on the crystal's structure and ground state.", "The gap in r²SCAN is typically 20 to 30% too narrow, by our tests."], "values": {"bulk_modulus_GPa": 144, "shear_modulus_GPa": 85.2, "young_modulus_GPa": 214, "poisson_ratio": 0.25, "elastically_stable": true, "elastic_constants_GPa": {"C11": 329, "C12": 94.0, "C13": 88.2, "C22": 260, "C23": 70.6, "C33": 225, "C44": 55.5, "C55": 100, "C66": 95.2}, "density_g_per_cm3": 4.78, "hydrostatic_bulk_modulus_GPa": 142, "bulk_modulus_bounds_GPa": [142, 147], "shear_modulus_bounds_GPa": [82.8, 87.7], "universal_anisotropy_index": 0.33, "bulk_over_shear_modulus": 1.69, "young_moduli_along_x_y_z_GPa": [276, 223, 193], "linear_compressibilities_along_x_y_z_per_TPa": [1.51, 2.46, 3.08], "longitudinal_sound_speed_km_per_s": 7.34, "transverse_sound_speed_km_per_s": 4.22, "mean_sound_speed_km_per_s": 4.69, "debye_temperature_K": 603, "minimum_lattice_thermal_conductivity_W_per_m_K": 1.6}, "structure": {"cell": {"a": 7.794, "b": 5.575, "c": 5.719}, "sites": [["Ca", "2a", 0, 0.2376, 0], ["Ca", "2b", 0.5, 0.2525, 0.0872], ["Nb", "4c", 0.2547, 0.2632, 0.5567], ["O", "2a", 0, 0.3345, 0.5433], ["O", "2b", 0.5, 0.1537, 0.4954], ["O", "4c", 0.2035, 0.039, 0.222], ["N", "4c", 0.2965, 0.4602, 0.8126]], "relaxed_in": "r²SCAN", "starting_structure": "a calculated one from the Open Quantum Materials Database"}, "ground_state": {"method": "r²SCAN", "program": "dft", "energy_above_hull_meV_per_atom": 2, "magnetic_order": "none"}, "run_times": {"this_property": ["r²SCAN relaxation in a fixed cell for the elastic constants, 7 runs (20 atoms, 72 k-points): from 11 s (4 steps) to 31 s (7 steps) on 16 vCPUs (AMD EPYC), summing to 2.5 min."]}}